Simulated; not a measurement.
{"subject": "Diffusion of S in place of Al, with one Al vacancy, along the coincidence interface of RuAl(110) with Ti-terminated TiN(111)", "series": ["Vacancies, alone or with a guest, diffusing along the coincidence interface of RuAl(110) with Ti-terminated TiN(111), in which the moving element changes", "Diffusion of S in place of Al, with one Al vacancy, along interfaces of RuAl (CsCl type), in which the liner or cap changes"], "method": "Plane-wave PAW r²SCAN, at a cutoff of 510 eV, with no spin–orbit coupling, zero-point energy, tunnelling or entropy. The periodic cell has 303 sites and one defect, 8.9 Å from its images. Its size is fixed, as are the atoms at its second interface, 12.9 Å away through the RuAl and 9.5 Å on the other side. The perfect crystal's cell has 128 sites, and meshes that are about as dense. A learned potential proposed the defect's forms and the hops between them, some of several atoms at once, from 4.5 Å into the RuAl, where heights are negative, to 1.0 Å beyond the interface. The guest wasn't tried on the sites of the TiN or inside that, where it may lie lower. An optimiser of ours then relaxed on r²SCAN's forces the forms that might be lowest, and the forms and saddles of the lowest routes, aiming at 0.03 eV/Å, on 3 k-points and with a Gaussian smearing of 0.25 eV. Those runs had no spin. It passed by those of the host's hops that the potential, corrected by the case's DFT results, put about 0.3 eV or more under their route's top. Hops in which atoms pass from site to site in a ring round the cell, or that take an antisite about half its width from the rest of the defect, were left out. Each relaxed hop was traced from end to end, in steps that move no atom by more than about 1 Å, so a short one may have no points but its ends and its top. No frequencies were calculated. Each energy is a single point on 17 k-points, with a search for lower electronic states, extrapolated from a smearing of 0.15 eV. There the program solves a few k-points and interpolates to the rest, and the search's trials take a coarser mesh. The other methods are such single points on r²SCAN's deciding structures, on 17 k-points, scaled to their own volume of RuAl: PBEsol (480 eV, lengths × 0.9975) and RPBE (480 eV, lengths × 1.0131). Lengths, charges and moments are r²SCAN's. A route is a chain of hops that carries S on without end, at least partly along the named direction, and its migration barrier is its highest point over that defect's lowest form. A guest and its vacancy or extra atom travel together, within about half the cell's width, so routes on which they part are left out. Of the host's atoms only Al was sent from site to site, so forms and routes with antisites weren't sought, though any that turned up count. They could raise or lower the barrier. Each migration barrier counts from the lowest state in its own cell, so where the interface binds the mover it can have a higher one than the crystal and still carry more.", "known_errors": "In random cases without a gap, a second search, twice as hard and on another potential, changed the easiest direction's value by 0.03 eV on average (2% of the mean value), and by over 0.1 eV in 4 of 32, and the other direction's by 0.02 eV on average (1% of the mean value), and by over 0.1 eV in 3 of 32. In tests, mostly of metals' grain boundaries, a new search in a cell of about twice the area changed the easiest direction's value by 0.15 eV on average (8% of the mean value), and by over 0.1 eV in 7 of 12, and the other direction's by 0.13 eV on average (6% of the mean value), and by over 0.1 eV in 3 of 11. One ordered boundary or interface at 0 K isn't a real one, which is more disordered and has many routes. ", "lab_check": "This sort missed its lab check, of activation energies along wires' interfaces. Differences between liners or caps were off by 0.39 eV, or 128% of their measured size. Real liners and caps are often amorphous, and ours are crystals.", "clean_interface": {"method": "r²SCAN", "surface_cells_of_wire_and_partner": [13, 21], "angle_between_their_shortest_lattice_vectors_deg": 11.3, "wire_strain_percent": 0, "partner_principal_strains_percent": [1.7, -1.2], "wire_thickness_A": 12.9, "partner_thickness_A": 9.5, "wire_atoms_in_a_full_layer": 26, "wire_atoms_added_at_the_interface": 0, "wires_outer_layers": [{"atoms": 26, "spacing_from_the_partners_first_layer_A": 2.29}], "pairs_across_the_interface": {"Al-N": {"shortest_A": 3.57}, "Al-Ti": {"shortest_A": 2.63, "within_3.37_A": {"pairs_per_nm2": 20.8, "mean_A": 2.97}}, "Ru-N": {"shortest_A": 3.34}, "Ru-Ti": {"shortest_A": 2.37, "within_3.67_A": {"pairs_per_nm2": 28.1, "mean_A": 2.94}}}, "work_of_separation_J_m2": 4.7, "work_of_parting_one_layer_within_the_wire_J_m2": 4.18, "found_by": "learned potentials' searches over translations and the number of the wire's formula units, with the lowest forms relaxed in r²SCAN. The orientation and termination were chosen, and the interface was kept sharp."}, "doubts": ["Some of these results are doubtful; see the notes after them."], "in_the_perfect_crystal": [{"defect": "S in place of Al, with one Al vacancy", "searched": {"PET-MAD": {"starts": 20, "forms": 6, "paths": 9}, "r²SCAN": {"forms": 3, "paths": 2}}, "forms": [{"form": "A", "S": {"neighbours_A": {"Ru": [2.32, 2.35, 2.4, 2.41, 2.44, 2.45]}, "next_atom_beyond_those_A": 2.76, "Voronoi_volume_A3": 13.4, "from_the_nearest_Al_site_A": 0.24, "Bader_charge_e": -0.62, "moment_muB": -0.0}, "antisites": ["Ru on Al, 2.6 Å from the empty site"], "element_of_the_empty_site": "Ru", "emptiest_Al_site_before_it_was_emptied": {"neighbours_A": {"Ru": [2.58, 2.58, 2.58, 2.58, 2.58, 2.58, 2.58, 2.58], "Al": [2.98, 2.98, 2.98, 2.98, 2.98, 2.98]}, "next_atom_beyond_those_A": 4.22, "Voronoi_volume_A3": 13.3}, "nearest_atom_to_that_site_now_A": 0.25, "S_to_that_A": 4.45, "host_atoms_well_off_their_sites": 1, "over_the_lowest_form_eV": {"r²SCAN": 0.0}}, {"form": "B", "S": {"neighbours_A": {"Ru": [2.41, 2.41, 2.41, 2.42, 2.49, 2.5, 2.5, 2.5]}, "next_atom_beyond_those_A": 3.1, "Voronoi_volume_A3": 12.2, "from_the_nearest_Al_site_A": 0.06, "Bader_charge_e": -0.6, "moment_muB": -0.0}, "emptiest_Al_site_before_it_was_emptied": {"neighbours_A": {"Ru": [2.58, 2.58, 2.58, 2.58, 2.58, 2.58, 2.58, 2.58], "Al": [2.98, 2.98, 2.98, 2.98, 2.98, 2.98]}, "next_atom_beyond_those_A": 4.22, "Voronoi_volume_A3": 13.3}, "nearest_atom_to_that_site_now_A": 2.48, "S_to_that_A": 2.92, "over_the_lowest_form_eV": {"r²SCAN": 0.6}}, {"form": "C", "S": {"neighbours_A": {"Ru": [2.44, 2.44, 2.46, 2.46, 2.46, 2.47, 2.51, 2.51], "Al": [3.07, 3.07, 3.09, 3.09, 3.13, 3.13]}, "next_atom_beyond_those_A": 4.16, "Voronoi_volume_A3": 12.2, "from_the_nearest_Al_site_A": 0.04, "Bader_charge_e": -0.6, "moment_muB": -0.0}, "emptiest_Al_site_before_it_was_emptied": {"neighbours_A": {"Ru": [2.58, 2.58, 2.58, 2.58, 2.58, 2.58, 2.58, 2.58], "Al": [2.98, 2.98, 2.98, 2.98, 2.98, 2.98]}, "next_atom_beyond_those_A": 4.22, "Voronoi_volume_A3": 13.3}, "nearest_atom_to_that_site_now_A": 2.47, "S_to_that_A": 4.26, "over_the_lowest_form_eV": {"r²SCAN": 1.19}}], "main_hops": [{"hop": 1, "between_forms": ["B", "B"], "atoms_that_move_A": [["S", 2.86]], "S_at_the_top": {"neighbours_A": {"Ru": [2.13, 2.13, 2.13, 2.13]}, "next_atom_beyond_those_A": 3.38, "Voronoi_volume_A3": 15.2, "Bader_charge_e": -0.32, "moment_muB": -0.0}, "top_over_its_two_ends_eV": {"r²SCAN": [0.99, 0.99]}, "top_over_the_lowest_form_eV": {"r²SCAN": 1.59}}, {"hop": 2, "between_forms": ["B", "C"], "atoms_that_move_A": [["Al", 3.01]], "Al_at_the_top": {"neighbours_A": {"Ru": [2.3, 2.3, 2.34, 2.34]}, "next_atom_beyond_those_A": 3.25, "Voronoi_volume_A3": 16.9, "Bader_charge_e": 1.98, "moment_muB": 0.0}, "top_over_its_two_ends_eV": {"r²SCAN": [2.81, 2.23]}, "top_over_the_lowest_form_eV": {"r²SCAN": 3.42}}], "lowest_route_in_any_direction": {"hops_in_a_repeat": 5, "repeat_A": 2.98, "highest_hop": 2, "migration_barrier_eV": {"r²SCAN": 3.42, "PBEsol": 3.2, "RPBE": 2.97}}}], "at_the_interface": [{"defect": "S in place of Al, with one Al vacancy", "searched": {"PET-MAD": {"starts": 292, "forms": 274, "paths": 536}, "r²SCAN": {"forms": 40, "paths": 22, "further_tops_looked_at": 14}}, "forms": [{"form": "A", "S": {"height_A": -1.44, "neighbours_A": {"Ru": [2.28, 2.3, 2.36, 2.41, 2.48, 2.63], "Ti": [2.4]}, "next_atom_beyond_those_A": 2.93, "Voronoi_volume_A3": 12.3, "from_the_nearest_Al_site_A": 0.13, "Bader_charge_e": -0.8}, "emptiest_Al_site_before_it_was_emptied": {"height_A": -1.38, "neighbours_A": {"Ru": [2.47, 2.48, 2.5, 2.53, 2.6, 2.67], "Ti": [2.68], "Al": [2.77, 2.91, 2.94, 3.05]}, "next_atom_beyond_those_A": 3.32, "Voronoi_volume_A3": 14.1}, "nearest_atom_to_that_site_now_A": 2.31, "S_to_that_A": 2.8, "over_the_lowest_form_eV": {"r²SCAN": 0.0}}, {"form": "B", "S": {"height_A": -1.45, "neighbours_A": {"Ru": [2.27, 2.31, 2.36, 2.43, 2.46, 2.59], "Ti": [2.4]}, "next_atom_beyond_those_A": 2.92, "Voronoi_volume_A3": 12.3, "from_the_nearest_Al_site_A": 0.12}, "emptiest_Al_site_before_it_was_emptied": {"height_A": -1.38, "neighbours_A": {"Ru": [2.47, 2.49, 2.52, 2.54, 2.6, 2.66], "Ti": [2.68], "Al": [2.8, 2.9, 2.95, 2.97]}, "next_atom_beyond_those_A": 3.32, "Voronoi_volume_A3": 14.2}, "nearest_atom_to_that_site_now_A": 2.3, "S_to_that_A": 2.83, "over_the_lowest_form_eV": {"r²SCAN": 0.07}}, {"form": "C", "S": {"height_A": -1.16, "neighbours_A": {"Ru": [2.3, 2.4, 2.41, 2.44, 2.46, 2.85], "Ti": [2.61, 2.92], "Al": [2.89]}, "next_atom_beyond_those_A": 3.1, "Voronoi_volume_A3": 13.0, "from_the_nearest_Al_site_A": 0.14, "Bader_charge_e": -0.81}, "emptiest_Al_site_before_it_was_emptied": {"height_A": -1.25, "neighbours_A": {"Ru": [2.52, 2.52, 2.54, 2.58, 2.61, 2.66], "Ti": [2.8, 2.94], "Al": [2.83, 2.95, 2.97, 3.08]}, "next_atom_beyond_those_A": 3.27, "Voronoi_volume_A3": 14.4}, "nearest_atom_to_that_site_now_A": 2.37, "S_to_that_A": 4.33, "over_the_lowest_form_eV": {"r²SCAN": 1.82}}, {"form": "D", "S": {"height_A": -1.3, "neighbours_A": {"Ru": [2.31, 2.34, 2.4, 2.41, 2.47]}, "next_atom_beyond_those_A": 2.77, "Voronoi_volume_A3": 13.7, "from_the_nearest_Al_site_A": 0.17, "Bader_charge_e": -0.79}, "emptiest_Al_site_before_it_was_emptied": {"height_A": -1.21, "neighbours_A": {"Ru": [2.49, 2.56, 2.58, 2.6, 2.61, 2.65], "Ti": [2.73, 2.99, 3.22], "Al": [2.84, 2.97, 2.98, 3.07]}, "next_atom_beyond_those_A": 3.69, "Voronoi_volume_A3": 14.3}, "nearest_atom_to_that_site_now_A": 1.97, "S_to_that_A": 4.11, "over_the_lowest_form_eV": {"r²SCAN": 1.97}}, {"form": "E", "S": {"height_A": -3.63, "neighbours_A": {"Ru": [2.28, 2.31, 2.41, 2.43, 2.44, 2.46]}, "next_atom_beyond_those_A": 2.86, "Voronoi_volume_A3": 12.6, "from_the_nearest_Al_site_A": 0.32}, "emptiest_Al_site_before_it_was_emptied": {"height_A": -1.25, "neighbours_A": {"Ru": [2.52, 2.52, 2.54, 2.58, 2.61, 2.66], "Ti": [2.8, 2.94], "Al": [2.83, 2.95, 2.97, 3.08]}, "next_atom_beyond_those_A": 3.27, "Voronoi_volume_A3": 14.4}, "nearest_atom_to_that_site_now_A": 2.39, "S_to_that_A": 4.26, "over_the_lowest_form_eV": {"r²SCAN": 2.39}}, {"form": "F", "S": {"height_A": -3.63, "neighbours_A": {"Ru": [2.27, 2.34, 2.37, 2.37, 2.48, 2.48]}, "next_atom_beyond_those_A": 2.85, "Voronoi_volume_A3": 12.7, "from_the_nearest_Al_site_A": 0.34, "Bader_charge_e": -0.6}, "emptiest_Al_site_before_it_was_emptied": {"height_A": -3.22, "neighbours_A": {"Ru": [2.56, 2.57, 2.58, 2.6, 2.6, 2.61, 2.7, 2.74], "Al": [2.83, 2.97, 2.97, 2.99, 3.02, 3.06]}, "next_atom_beyond_those_A": 4.06, "Voronoi_volume_A3": 13.6}, "nearest_atom_to_that_site_now_A": 2.42, "S_to_that_A": 2.88, "over_the_lowest_form_eV": {"r²SCAN": 2.4}}], "main_hops": [{"hop": 1, "between_forms": ["one that isn't listed", "one that isn't listed"], "atoms_that_move_A": [["Al", 3.02]], "Al_at_the_top": {"height_A": -1.92, "neighbours_A": {"Ru": [2.32, 2.35, 2.38, 2.4]}, "next_atom_beyond_those_A": 3.0, "Voronoi_volume_A3": 17.7, "Bader_charge_e": 1.88, "moment_muB": 0.0}, "top_over_the_lowest_form_eV": {"r²SCAN": 3.98}}, {"hop": 2, "between_forms": ["C", "D"], "atoms_that_move_A": [["S", 4.24]], "S_at_the_top": {"height_A": -0.52, "neighbours_A": {"Ru": [2.16, 2.18], "Ti": [2.28, 2.38]}, "next_atom_beyond_those_A": 2.74, "Voronoi_volume_A3": 16.0, "moment_muB": 0.0}, "top_over_its_two_ends_eV": {"r²SCAN": [2.19, 2.04]}, "top_over_the_lowest_form_eV": {"r²SCAN": 4.01}}, {"hop": 3, "between_forms": ["one that isn't listed", "one that isn't listed"], "atoms_that_move_A": [["Al", 2.89]], "Al_at_the_top": {"height_A": -2.19, "neighbours_A": {"Ru": [2.31, 2.37, 2.38, 2.38]}, "next_atom_beyond_those_A": 2.94, "Voronoi_volume_A3": 17.0, "Bader_charge_e": 1.91}, "top_over_the_lowest_form_eV": {"r²SCAN": 4.03}}, {"hop": 4, "between_forms": ["E", "F"], "atoms_that_move_A": [["Al", 2.76]], "Al_at_the_top": {"height_A": -2.08, "neighbours_A": {"Ru": [2.36, 2.36, 2.38, 2.46]}, "next_atom_beyond_those_A": 3.2, "Voronoi_volume_A3": 17.9, "Bader_charge_e": 1.84}, "top_over_its_two_ends_eV": {"r²SCAN": [1.64, 1.63]}, "top_over_the_lowest_form_eV": {"r²SCAN": 4.03}}], "lowest_route_along_[001]": {"hops_in_a_repeat": 44, "repeat_A": {"[001]": 2.98, "[1-10]": 8.44}, "highest_hop": 4, "migration_barrier_eV": {"r²SCAN": 4.03, "PBEsol": 3.84, "RPBE": 3.55}}, "lowest_route_along_[1-10]": {"hops_in_a_repeat": 44, "repeat_A": {"[001]": 2.98, "[1-10]": 8.44}, "highest_hop": 4, "migration_barrier_eV": {"r²SCAN": 4.03, "PBEsol": 3.84, "RPBE": 3.55}}}], "result": {"in the perfect crystal": {"migration_barrier_eV": {"r²SCAN": 3.42, "PBEsol": 3.2, "RPBE": 2.97}}, "along [001]": {"migration_barrier_eV": {"r²SCAN": 4.03, "PBEsol": 3.84, "RPBE": 3.55}}, "along [1-10]": {"migration_barrier_eV": {"r²SCAN": 4.03, "PBEsol": 3.84, "RPBE": 3.55}}, "segregation_energy_eV_negative_if_bound": {"r²SCAN": -1.75, "PBEsol": -1.71, "RPBE": -1.67}, "easiest_top_over_the_lowest_state_in_the_perfect_crystal_eV": {"r²SCAN": 2.29, "PBEsol": 2.13, "RPBE": 1.88}, "easiest_direction_less_the_perfect_crystal_eV": {"r²SCAN": 0.62, "PBEsol": 0.64, "RPBE": 0.58}, "agreement": "The methods agree on the sign. In r²SCAN, PBEsol and RPBE the migration barrier is higher along the interface. They span 0.06 eV, or 9% of the largest.", "with_the_segregation_energy_counted": {"about": "That difference plus the segregation energy is the change in the activation energy of the flux that this defect carries, while it's dilute and in equilibrium with the perfect crystal. A strongly bound one soon fills its sites, and then gains less. Another defect may carry more.", "easiest_direction_less_the_perfect_crystal_eV": {"r²SCAN": -1.13, "PBEsol": -1.07, "RPBE": -1.08}, "agreement": "The methods agree on the sign. In r²SCAN, PBEsol and RPBE that flux has a lower activation energy along the interface. They span 0.06 eV, or 5% of the largest."}, "log10_rates": {"about": "The common logarithm of (kT/h) exp(−E/kT), per second, with that migration barrier as E. The prefactor is assumed, and entropies and correlation are left out, so it may be off by a few powers of ten. It's for a defect that is already there.", "at_100_C": {"easiest direction": {"r²SCAN": -41.5, "PBEsol": -39.0, "RPBE": -35.1, "spread": 6.4}, "perfect crystal": {"r²SCAN": -33.3, "PBEsol": -30.3, "RPBE": -27.2, "spread": 6.1}}, "at_400_C": {"easiest direction": {"r²SCAN": -17.0, "PBEsol": -15.6, "RPBE": -13.4, "spread": 3.6}, "perfect crystal": {"r²SCAN": -12.5, "PBEsol": -10.8, "RPBE": -9.1, "spread": 3.4}}}}, "structures": {"of": "S in place of Al, with one Al vacancy, at the interface, relaxed in r²SCAN", "cell_A": [[-2.9827, 8.4365, 0.0], [-17.8964, -4.2182, 0.0], [0.049, 0.2962, 22.4024]], "interface_at_z_A": 11.2, "symbols": "Ru Ru Ru Ru Ru Ru Ru Ru Ru Ru Ru Ru Ru N N N N N N N N N N N N N N N N N N N N N Ti Ti Ti Ti Ti Ti Ti Ti Ti Ti Ti Ti Ti Ti Ti Ti Ti Ti Ti Ti Ti Al Al Al Al Al Al Al Al Al Al Al Al Al Ru Ru Ru Ru Ru Ru Ru Ru Ru Ru Ru Ru Ru Ru Ru Ru Ru Ru Ru Ru Ru Ru Ru Ru Ru Ru Ru Ru Ru Ru Ru Ru Ru Ru Ru Ru Ru Ru Ru Ru Ru Ru Ru Ru Ru Ru Ru Ru Ru Ru Ru Ru Ru Ru Ru Ru Ru Ru Ru Ru Ru Ru Ru Ru Ru Ti Ti Ti Ti Ti Ti Ti Ti Ti Ti Ti Ti Ti Ti Ti Ti Ti Ti Ti Ti Ti N N N N N N N N N N N N N N N N N N N N N Ti Ti Ti Ti Ti Ti Ti Ti Ti Ti Ti Ti Ti Ti Ti Ti Ti Ti Ti Ti Ti N N N N N N N N N N N N N N N N N N N N N Ti Ti Ti Ti Ti Ti Ti Ti Ti Ti Ti Ti Ti Ti Ti Ti Ti Ti Ti Ti Ti Al Al Al Al Al Al Al Al Al Al Al Al Al Al Al Al Al Al Al Al Al Al Al Al Al Al Al Al Al Al Al Al Al Al Al Al Al Al Al Al Al Al Al Al Al Al Al Al Al Al Al Al Al Al Al Al Al Al Al Al Al Al Al S", "lowest_form_A": [[2.46, -3.58, 21.7], [2.43, 0.59, 21.65], [5.5, -3.69, 21.69], [5.54, 0.42, 21.64], [8.54, -3.8, 21.67], [8.69, 0.41, 21.73], [11.52, -3.85, 21.67], [11.71, 0.44, 21.82], [14.39, -3.86, 21.79], [14.58, 0.6, 21.77], [17.24, -3.67, 21.85], [17.43, 0.62, 21.72], [20.23, -3.58, 21.75], [9.23, -0.11, 18.36], [12.22, -0.7, 18.42], [15.25, -1.31, 18.45], [4.32, -1.76, 18.39], [7.28, -2.34, 18.38], [10.26, -2.91, 18.4], [13.26, -3.51, 18.44], [16.29, -4.15, 18.46], [17.26, 0.86, 18.39], [2.36, -3.97, 18.36], [5.34, -4.56, 18.34], [8.31, -5.13, 18.35], [11.27, -5.74, 18.42], [11.25, 2.1, 18.47], [14.26, 1.48, 18.45], [18.28, -1.94, 18.45], [3.39, -6.77, 18.4], [6.34, -7.37, 18.36], [6.27, 0.48, 18.34], [16.31, 3.66, 18.43], [1.38, -1.17, 18.41], [7.88, 1.0, 19.54], [10.84, 0.4, 19.61], [13.87, -0.18, 19.61], [3.0, -0.6, 19.55], [5.92, -1.18, 19.51], [8.88, -1.78, 19.5], [11.91, -2.39, 19.59], [14.98, -3.02, 19.61], [15.96, 1.95, 19.55], [18.94, 1.32, 19.56], [4.02, -3.47, 19.6], [6.99, -4.0, 19.59], [9.95, -4.54, 19.56], [12.9, -5.14, 19.56], [12.93, 2.61, 19.59], [16.93, -0.79, 19.58], [20.0, -1.41, 19.52], [5.09, -6.22, 19.53], [7.98, -6.8, 19.52], [18.03, -3.61, 19.62], [17.98, 4.23, 19.57], [4.03, -1.59, 21.94], [6.95, -5.81, 21.9], [7.13, -1.67, 21.92], [10.02, -5.96, 21.93], [10.15, -1.69, 21.92], [10.09, 2.45, 22.09], [13.08, -1.67, 21.99], [12.99, 2.6, 22.22], [15.88, -1.57, 22.02], [15.89, 2.76, 22.1], [18.79, -1.5, 21.97], [0.96, -1.46, 21.97], [3.88, -5.7, 21.92], [2.45, -1.87, 1.57], [5.43, -6.11, 1.54], [5.48, -1.92, 1.54], [8.45, -6.17, 1.53], [8.49, -1.96, 1.56], [11.45, -6.19, 1.6], [11.46, -1.96, 1.6], [11.44, 2.26, 1.74], [14.41, -1.92, 1.65], [14.42, 2.34, 1.74], [17.37, -1.88, 1.64], [17.37, 2.37, 1.64], [2.44, -6.07, 1.59], [2.47, 0.2, 3.64], [5.47, -4.03, 3.65], [5.46, 0.18, 3.63], [8.45, -4.05, 3.64], [8.45, 0.16, 3.68], [11.43, -4.05, 3.7], [11.44, 0.17, 3.75], [14.39, -4.04, 3.77], [14.42, 0.19, 3.76], [17.38, -4.02, 3.76], [17.39, 0.2, 3.72], [20.37, -4.01, 3.7], [2.47, -4.02, 3.67], [5.46, -6.15, 5.78], [5.45, -1.96, 5.78], [8.46, -6.14, 5.76], [8.44, -1.94, 5.79], [11.41, -6.15, 5.85], [11.42, -1.93, 5.86], [11.4, 2.3, 5.91], [14.39, -1.93, 5.91], [14.41, 2.28, 5.92], [17.39, -1.94, 5.89], [17.41, 2.27, 5.88], [2.49, -6.17, 5.84], [2.48, -1.95, 5.82], [5.56, -4.08, 8.0], [5.46, 0.17, 7.88], [8.44, -4.02, 7.96], [8.41, 0.2, 7.93], [11.29, -4.01, 8.03], [11.36, 0.2, 7.98], [14.38, -4.01, 8.01], [14.37, 0.17, 7.99], [17.41, -4.07, 7.99], [17.42, 0.13, 7.96], [20.42, -4.11, 7.94], [2.52, -4.11, 7.9], [2.52, 0.14, 7.9], [5.35, -2.07, 10.16], [8.57, -5.86, 10.13], [8.21, -2.02, 10.08], [11.37, -6.05, 10.25], [11.12, -1.94, 10.18], [11.37, 2.35, 10.26], [14.36, -1.85, 10.27], [14.4, 2.24, 10.23], [17.48, -2.01, 10.27], [17.45, 2.14, 10.22], [2.66, -6.32, 10.18], [2.5, -2.03, 10.2], [5.73, -6.13, 10.06], [12.93, 2.62, 12.33], [15.9, 2.08, 12.32], [18.88, 1.52, 12.34], [8.0, 1.04, 12.31], [11.03, 0.42, 12.41], [14.01, -0.19, 12.41], [16.94, -0.78, 12.36], [19.85, -1.38, 12.35], [2.99, -0.58, 12.34], [6.04, -1.18, 12.32], [9.07, -1.77, 12.28], [12.03, -2.37, 12.34], [14.93, -3.01, 12.4], [17.82, -3.6, 12.38], [17.82, 4.26, 12.4], [3.98, -3.3, 12.4], [6.96, -3.98, 12.15], [10.0, -4.62, 12.12], [12.96, -5.27, 12.36], [4.88, -6.2, 12.28], [7.95, -6.79, 12.28], [12.64, 0.96, 13.54], [15.6, 0.38, 13.53], [18.55, -0.2, 13.51], [7.69, -0.67, 13.48], [10.68, -1.25, 13.53], [13.65, -1.85, 13.58], [16.58, -2.44, 13.55], [19.52, -3.04, 13.51], [2.66, -2.23, 13.53], [5.68, -2.85, 13.47], [8.66, -3.47, 13.39], [11.63, -4.07, 13.46], [14.6, -4.68, 13.56], [14.58, 3.18, 13.57], [17.56, 2.59, 13.56], [3.62, -5.03, 13.48], [6.62, -5.65, 13.42], [9.64, -6.26, 13.43], [9.65, 1.54, 13.51], [1.64, 0.56, 13.46], [4.67, -0.05, 13.46], [11.3, 2.09, 14.73], [14.26, 1.5, 14.73], [17.24, 0.92, 14.72], [6.31, 0.49, 14.67], [9.3, -0.12, 14.72], [12.3, -0.72, 14.76], [15.28, -1.32, 14.76], [18.24, -1.92, 14.72], [1.36, -1.09, 14.71], [4.34, -1.71, 14.68], [7.33, -2.35, 14.63], [10.32, -2.94, 14.65], [13.28, -3.52, 14.74], [16.24, -4.13, 14.77], [16.25, 3.72, 14.75], [2.32, -3.91, 14.71], [5.32, -4.53, 14.65], [8.31, -5.12, 14.61], [11.28, -5.74, 14.67], [3.32, -6.73, 14.68], [6.3, -7.34, 14.64], [10.95, 0.43, 15.98], [13.93, -0.17, 16.0], [16.92, -0.78, 15.98], [5.99, -1.19, 15.91], [8.97, -1.8, 15.92], [11.94, -2.4, 15.97], [14.93, -2.99, 16.01], [17.91, -3.59, 15.99], [18.91, 1.42, 15.96], [4.01, -3.41, 15.92], [6.98, -4.01, 15.89], [9.95, -4.6, 15.91], [12.94, -5.2, 15.97], [12.94, 2.63, 16.01], [15.92, 2.03, 15.99], [19.91, -1.39, 15.96], [5.0, -6.22, 15.92], [7.98, -6.81, 15.89], [7.97, 1.03, 15.92], [17.92, 4.24, 15.96], [3.01, -0.58, 15.93], [9.61, 1.56, 17.22], [12.58, 0.98, 17.26], [15.58, 0.35, 17.24], [4.65, -0.05, 17.15], [7.61, -0.66, 17.14], [10.6, -1.25, 17.18], [13.6, -1.86, 17.24], [16.61, -2.46, 17.27], [17.61, 2.54, 17.21], [2.68, -2.29, 17.2], [5.66, -2.87, 17.18], [8.62, -3.46, 17.16], [11.6, -4.05, 17.2], [14.6, -4.67, 17.24], [14.61, 3.16, 17.25], [18.57, -0.28, 17.21], [3.68, -5.09, 17.17], [6.67, -5.68, 17.13], [9.64, -6.27, 17.16], [19.59, -3.08, 17.23], [1.69, 0.54, 17.19], [3.96, 0.2, 1.5], [6.97, -4.04, 1.51], [6.99, 0.15, 1.52], [9.97, -4.08, 1.52], [9.99, 0.14, 1.61], [12.92, -4.06, 1.61], [12.97, 0.17, 1.67], [15.86, -4.01, 1.69], [15.91, 0.22, 1.63], [18.83, -3.96, 1.63], [18.85, 0.25, 1.56], [3.93, -8.18, 1.54], [3.95, -3.98, 1.53], [6.95, -6.15, 3.65], [6.96, -1.94, 3.67], [9.94, -6.16, 3.68], [9.95, -1.94, 3.71], [9.92, 2.28, 3.79], [12.92, -1.93, 3.77], [12.92, 2.3, 3.84], [15.89, -1.92, 3.79], [15.91, 2.31, 3.82], [18.87, -1.91, 3.75], [0.99, -1.91, 3.73], [3.96, -6.13, 3.69], [3.96, -1.92, 3.67], [6.97, -4.05, 5.78], [6.95, 0.17, 5.75], [9.94, -4.04, 5.78], [9.92, 0.18, 5.82], [12.87, -4.04, 5.9], [12.9, 0.18, 5.87], [15.89, -4.04, 5.88], [15.9, 0.17, 5.87], [18.89, -4.05, 5.85], [18.89, 0.16, 5.81], [1.01, 0.17, 5.79], [3.98, -4.06, 5.76], [3.97, 0.17, 5.74], [6.92, -1.87, 7.8], [9.93, -6.16, 7.9], [9.86, -1.9, 7.92], [9.89, 2.34, 8.0], [12.85, -1.92, 8.02], [12.89, 2.29, 8.04], [15.9, -1.94, 8.03], [15.92, 2.24, 8.01], [18.92, -2.0, 7.98], [1.03, -1.99, 7.98], [4.04, -6.2, 7.91], [3.97, -1.98, 7.91], [6.99, -6.22, 7.77], [6.86, 0.18, 9.94], [9.76, 0.22, 10.01], [12.86, -3.91, 10.0], [12.74, 0.17, 10.02], [15.94, -4.06, 10.03], [15.87, 0.16, 9.98], [19.01, -4.18, 10.0], [18.95, 0.04, 9.96], [1.15, 0.08, 9.96], [3.93, -4.21, 9.9], [4.08, 0.16, 9.91], [7.04, -4.04, 9.76]], "top_of_the_easiest_route_A": [[2.46, -3.58, 21.7], [2.43, 0.59, 21.65], [5.5, -3.69, 21.69], [5.54, 0.42, 21.64], [8.54, -3.8, 21.67], [8.69, 0.41, 21.73], [11.52, -3.85, 21.67], [11.71, 0.44, 21.82], [14.39, -3.86, 21.79], [14.58, 0.6, 21.77], [17.24, -3.67, 21.85], [17.43, 0.62, 21.72], [20.23, -3.58, 21.75], [9.23, -0.11, 18.36], [12.22, -0.7, 18.42], [15.25, -1.31, 18.45], [4.32, -1.76, 18.39], [7.28, -2.34, 18.38], [10.26, -2.91, 18.4], [13.26, -3.51, 18.44], [16.29, -4.15, 18.46], [17.26, 0.86, 18.39], [2.36, -3.97, 18.36], [5.34, -4.56, 18.34], [8.31, -5.13, 18.35], [11.27, -5.74, 18.42], [11.25, 2.1, 18.47], [14.26, 1.48, 18.45], [18.28, -1.94, 18.45], [3.39, -6.77, 18.4], [6.34, -7.37, 18.36], [6.27, 0.48, 18.34], [16.31, 3.66, 18.43], [1.38, -1.17, 18.41], [7.88, 1.0, 19.54], [10.84, 0.4, 19.61], [13.87, -0.18, 19.61], [3.0, -0.6, 19.55], [5.92, -1.18, 19.51], [8.88, -1.78, 19.5], [11.91, -2.39, 19.59], [14.98, -3.02, 19.61], [15.96, 1.95, 19.55], [18.94, 1.32, 19.56], [4.02, -3.47, 19.6], [6.99, -4.0, 19.59], [9.95, -4.54, 19.56], [12.9, -5.14, 19.56], [12.93, 2.61, 19.59], [16.93, -0.79, 19.58], [20.0, -1.41, 19.52], [5.09, -6.22, 19.53], [7.98, -6.8, 19.52], [18.03, -3.61, 19.62], [17.98, 4.23, 19.57], [4.03, -1.59, 21.94], [6.95, -5.81, 21.9], [7.13, -1.67, 21.92], [10.02, -5.96, 21.93], [10.15, -1.69, 21.92], [10.09, 2.45, 22.09], [13.08, -1.67, 21.99], [12.99, 2.6, 22.22], [15.88, -1.57, 22.02], [15.89, 2.76, 22.1], [18.79, -1.5, 21.97], [0.96, -1.46, 21.97], [3.88, -5.7, 21.92], [2.45, -1.86, 1.56], [5.44, -6.1, 1.52], [5.49, -1.92, 1.54], [8.46, -6.16, 1.52], [8.5, -1.95, 1.55], [11.45, -6.18, 1.6], [11.47, -1.94, 1.6], [11.44, 2.28, 1.74], [14.42, -1.9, 1.65], [14.42, 2.35, 1.74], [17.36, -1.86, 1.63], [17.37, 2.38, 1.64], [2.43, -6.06, 1.58], [2.49, 0.22, 3.62], [5.48, -4.03, 3.59], [5.47, 0.18, 3.62], [8.46, -4.03, 3.62], [8.45, 0.18, 3.66], [11.44, -4.03, 3.67], [11.44, 0.19, 3.73], [14.41, -4.01, 3.75], [14.42, 0.22, 3.76], [17.38, -3.98, 3.76], [17.39, 0.24, 3.72], [20.36, -3.98, 3.67], [2.45, -4.0, 3.63], [5.44, -6.17, 5.78], [5.46, -1.93, 5.78], [8.44, -6.14, 5.75], [8.44, -1.91, 5.78], [11.42, -6.12, 5.83], [11.43, -1.88, 5.84], [11.42, 2.33, 5.9], [14.4, -1.89, 5.89], [14.41, 2.34, 5.92], [17.47, -1.92, 5.98], [17.4, 2.32, 5.89], [2.49, -6.14, 5.79], [2.49, -1.92, 5.83], [5.41, -4.25, 7.81], [5.45, 0.16, 7.88], [8.43, -3.99, 7.78], [8.4, 0.22, 7.91], [11.41, -3.96, 7.9], [11.38, 0.25, 7.95], [14.39, -3.98, 7.97], [14.39, 0.24, 7.98], [17.47, -3.94, 7.97], [17.37, 0.24, 7.91], [20.46, -3.86, 7.93], [2.63, -4.14, 7.81], [2.43, 0.31, 7.89], [5.36, -2.06, 10.14], [8.58, -6.02, 10.13], [8.21, -1.89, 10.09], [11.41, -6.0, 10.23], [11.22, -1.82, 10.18], [11.37, 2.37, 10.24], [14.35, -1.81, 10.28], [14.42, 2.3, 10.23], [17.24, -2.09, 10.4], [17.46, 2.16, 10.2], [2.9, -6.41, 10.27], [2.47, -2.22, 10.15], [5.77, -6.26, 10.17], [12.92, 2.61, 12.34], [15.9, 2.09, 12.31], [18.88, 1.53, 12.25], [8.0, 1.02, 12.32], [11.03, 0.4, 12.41], [13.99, -0.2, 12.4], [16.9, -0.79, 12.4], [19.89, -1.4, 12.29], [2.98, -0.59, 12.34], [6.05, -1.19, 12.31], [9.08, -1.78, 12.3], [12.04, -2.38, 12.37], [14.93, -3.02, 12.4], [17.8, -3.61, 12.4], [17.82, 4.26, 12.41], [3.97, -3.31, 12.38], [6.98, -3.98, 12.33], [10.0, -4.67, 12.36], [12.95, -5.28, 12.35], [4.91, -6.21, 12.34], [7.9, -6.8, 12.3], [12.64, 0.95, 13.54], [15.59, 0.39, 13.53], [18.55, -0.21, 13.45], [7.7, -0.67, 13.5], [10.69, -1.26, 13.55], [13.65, -1.86, 13.58], [16.57, -2.45, 13.58], [19.51, -3.04, 13.51], [2.66, -2.24, 13.52], [5.67, -2.85, 13.48], [8.67, -3.47, 13.44], [11.64, -4.08, 13.5], [14.59, -4.69, 13.57], [14.57, 3.17, 13.58], [17.56, 2.59, 13.54], [3.62, -5.03, 13.49], [6.62, -5.66, 13.48], [9.64, -6.3, 13.48], [9.66, 1.53, 13.51], [1.64, 0.55, 13.48], [4.66, -0.07, 13.46], [11.3, 2.08, 14.73], [14.26, 1.49, 14.73], [17.24, 0.92, 14.7], [6.31, 0.49, 14.67], [9.31, -0.12, 14.72], [12.3, -0.72, 14.76], [15.27, -1.32, 14.77], [18.24, -1.92, 14.72], [1.35, -1.11, 14.7], [4.35, -1.72, 14.69], [7.34, -2.35, 14.66], [10.31, -2.94, 14.69], [13.27, -3.54, 14.74], [16.23, -4.13, 14.78], [16.24, 3.72, 14.75], [2.3, -3.91, 14.68], [5.3, -4.53, 14.68], [8.31, -5.15, 14.68], [11.3, -5.76, 14.7], [3.31, -6.73, 14.69], [6.3, -7.36, 14.66], [10.95, 0.42, 15.98], [13.93, -0.18, 16.0], [16.92, -0.78, 15.98], [5.98, -1.2, 15.92], [8.97, -1.8, 15.93], [11.95, -2.4, 15.98], [14.93, -3.0, 16.01], [17.91, -3.59, 15.99], [18.91, 1.42, 15.95], [4.0, -3.41, 15.93], [6.98, -4.01, 15.91], [9.96, -4.61, 15.94], [12.94, -5.21, 15.98], [12.94, 2.63, 16.01], [15.92, 2.03, 15.98], [19.9, -1.39, 15.95], [5.0, -6.22, 15.93], [7.98, -6.82, 15.91], [7.97, 1.02, 15.94], [17.91, 4.23, 15.96], [3.0, -0.6, 15.93], [9.61, 1.56, 17.22], [12.58, 0.97, 17.26], [15.58, 0.35, 17.24], [4.65, -0.06, 17.16], [7.61, -0.66, 17.15], [10.61, -1.25, 17.19], [13.61, -1.86, 17.24], [16.61, -2.46, 17.27], [17.61, 2.54, 17.21], [2.68, -2.3, 17.19], [5.66, -2.87, 17.19], [8.62, -3.46, 17.18], [11.6, -4.05, 17.21], [14.6, -4.67, 17.24], [14.62, 3.16, 17.24], [18.57, -0.28, 17.2], [3.67, -5.09, 17.17], [6.67, -5.68, 17.15], [9.64, -6.28, 17.17], [19.59, -3.08, 17.23], [1.68, 0.54, 17.2], [3.97, 0.21, 1.48], [6.98, -4.04, 1.48], [6.99, 0.16, 1.51], [9.97, -4.07, 1.51], [9.99, 0.14, 1.6], [12.92, -4.04, 1.6], [12.98, 0.19, 1.66], [15.86, -4.0, 1.68], [15.91, 0.24, 1.63], [18.82, -3.94, 1.62], [18.84, 0.27, 1.54], [3.93, -8.17, 1.53], [3.95, -3.98, 1.5], [6.97, -6.14, 3.62], [6.97, -1.92, 3.66], [9.94, -6.14, 3.68], [9.96, -1.92, 3.71], [9.93, 2.3, 3.78], [12.92, -1.91, 3.76], [12.92, 2.32, 3.84], [15.92, -1.88, 3.82], [15.91, 2.34, 3.81], [18.84, -1.88, 3.71], [0.99, -1.88, 3.72], [3.96, -6.11, 3.66], [3.97, -1.91, 3.66], [6.94, -4.04, 5.69], [6.95, 0.2, 5.75], [9.95, -4.01, 5.73], [9.92, 0.21, 5.81], [12.91, -4.0, 5.82], [12.91, 0.22, 5.86], [15.9, -4.0, 5.87], [15.89, 0.2, 5.84], [18.92, -4.03, 5.83], [18.9, 0.21, 5.8], [1.0, 0.12, 5.68], [3.99, -3.97, 5.6], [3.98, 0.18, 5.74], [6.88, -1.95, 7.85], [9.95, -6.11, 7.89], [9.88, -1.85, 7.9], [9.9, 2.35, 7.99], [12.88, -1.85, 8.0], [12.92, 2.37, 8.01], [15.87, -1.88, 8.03], [15.92, 2.35, 8.0], [18.94, -1.07, 9.12], [1.02, -1.92, 7.96], [3.97, -1.95, 7.9], [7.1, -6.16, 7.88], [6.86, 0.22, 9.92], [9.85, -3.87, 9.81], [9.76, 0.26, 9.99], [12.88, -3.88, 9.98], [12.79, 0.27, 9.99], [15.88, -4.1, 9.99], [15.88, 0.2, 9.98], [19.05, -4.14, 10.0], [1.23, -0.08, 10.04], [4.07, -4.23, 9.9], [4.04, 0.06, 9.89], [6.95, -4.05, 9.71], [3.93, -6.17, 7.54]]}, "notes_on_the_results": {"doubts": ["For S in place of Al, with one Al vacancy, in the perfect crystal: its lowest form has an atom on another element's site, and might come apart. Such forms weren't sought systematically, so other cells may have one that was missed. In r²SCAN, at the relaxations' settings, it lies 0.54 eV under the lowest relaxed form with none, from which its barriers would be that much lower. Its routes don't pass that form, so its barriers assume equilibrium between the forms, and leaving it may take more.", "For S in place of Al, with one Al vacancy, in the perfect crystal: the final single point at its lowest form is magnetic, which lowers it by 0.06 eV in r²SCAN, and it wasn't relaxed in that state.", "At the interface a lone Al vacancy's lowest form has antisites in r²SCAN. Those weren't sought systematically beside the guest, so the pair may be only metastable, and its values don't compare with that vacancy's.", "In the perfect crystal a lone Al vacancy's lowest form has antisites in r²SCAN. Those weren't sought systematically beside the guest, so the pair may be only metastable, and its values don't compare with that vacancy's."]}, "run_times": ["search for forms and paths on the learned potential PET-MAD (302 atoms): 11,007 s on 16 vCPUs (AMD EPYC).", "r²SCAN relaxations of forms, paths and saddles in the DFT code, 24 runs (302 atoms): 22 to 238 s each on one H100.", "force constants on the learned potential PET-MAD, from which DFT's optimiser starts, 20 runs (302 atoms): 91 to 527 s each on 8 vCPUs (AMD EPYC, Intel Xeon).", "search for forms and paths on the learned potential PET-MAD, 11 runs (127 to 302 atoms): 3 to 3,143 s each on 8 vCPUs (AMD EPYC, Intel Xeon).", "r²SCAN single point, with a search for lower electronic states, in the DFT code, 15 runs (127 to 302 atoms): 40 to 167 s each on one H100.", "PBEsol stresses of the perfect crystal, for its lattice, in the DFT code (2 atoms): 5 s on 16 vCPUs (AMD EPYC).", "PBEsol single point, with a search for lower electronic states, in the DFT code, 5 runs (127 to 302 atoms): 25 to 56 s each on one H100.", "RPBE stresses of the perfect crystal, for its lattice, in the DFT code (2 atoms): 5 s on 16 vCPUs (AMD EPYC).", "RPBE single point, with a search for lower electronic states, in the DFT code, 5 runs (127 to 302 atoms): 27 to 49 s each on one H100.", "r²SCAN single point, with a search for lower electronic states, in the DFT code (303 atoms): 91 s on one H200.", "PBEsol single point, with a search for lower electronic states, in the DFT code, 2 runs (128 to 303 atoms): 22 to 64 s each on one H200.", "RPBE single point, with a search for lower electronic states, in the DFT code, 2 runs (128 to 303 atoms): 21 to 47 s each on one H200.", "r²SCAN relaxations of forms, paths and saddles in the DFT code, 5 runs (127 atoms): 277 to 594 s each on 8 vCPUs (AMD EPYC 9755).", "r²SCAN single point, with a search for lower electronic states, in the DFT code (128 atoms): 307 s on 16 vCPUs (AMD EPYC)."]}